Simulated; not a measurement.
{"formula": "Rb2CdNiF6", "space_group": "Fm-3m", "property": "magnetic ordering temperature, exchange couplings and magnons", "method": {"name": "r²SCAN+U (U = 2.4 eV on Ni) fit to collinear orders' energies, with a classical Monte Carlo", "program": "The DFT code and UppASD 6.0.2", "known_error": "On oxides and fluorides with a U it was mostly too low, and came within a quarter of the measured ordering temperature for 7 of 9 in our first test but only 1 of 11 in a second, where it gave 0.1 to 2 times the measured one, and it was far too high for a ferromagnetic iodide."}, "notes": ["The couplings are from the energies of collinear orders, with the relaxed crystal held. 10 runs were made, in cells of up to 40 atoms. The k-meshes have 16 to 36 points.", "The magnons are from linear spin-wave theory without anisotropy.", "The Curie–Weiss temperature is much rougher than an ordering temperature, and can have the wrong sign where couplings compete.", "A coupling's neighbours are the number of such pairs that an atom of its first site has, on average.", "With the same couplings, quantum spins S would have mean-field and Curie–Weiss temperatures (S + 1)/S times as large as these classical ones.", "With a U the couplings and magnons may still be too strong. Classical spins order too low, which can hide that in the temperature.", "The remaining notes are on the crystal's structure and ground state.", "In our tests on five chlorides and bromides, the gap in r²SCAN with a U was up to 1.5 eV too narrow. We have tested no fluoride, whose gap may be several eV too narrow.", "r²SCAN+U can choose the wrong magnetic order, or give one to a crystal that really has none."], "caution": "Some of these results are doubtful; see the notes after them.", "structure": {"cell": {"a": 8.472}, "sites": [["Rb", "8c", 0.25, 0.25, 0.25], ["Cd", "4a", 0, 0, 0], ["Ni", "4b", 0.5, 0.5, 0.5], ["F", "24e", 0.2619, 0, 0]], "relaxed_in": "r²SCAN+U (U = 2.4 eV on Ni)", "starting_structure": "a calculated one from the Alexandria database"}, "values": {"neel_temperature_K": 2.9, "mean_field_temperature_K": 7.2, "curie_weiss_temperature_K": -20, "model_keeps_the_order": true, "magnon_bandwidth_meV": 3.6, "fastest_magnon_speed_km_per_s": 2.3, "slowest_magnon_speed_km_per_s": 0.52, "mean_spins_with_what_they_induce_μB": {"Ni": 2.0}, "chief_couplings": [{"pair": "Ni–Ni", "distance_Å": 5.99, "neighbours": 12, "spins": "67% opposed", "J_meV": -0.43}, {"pair": "Ni–Ni", "distance_Å": 8.47, "neighbours": 6, "spins": "parallel", "J_meV": 0.02}]}, "ground_state": {"method": "r²SCAN+U", "program": "dft", "energy_above_hull_meV_per_atom": 0, "magnetic_order": "antiferromagnetic"}, "notes_on_the_results": {"notes": ["They are fitted to E = −Σ J e·e over pairs of unit vectors, so a positive J favours parallel spins. There are 2 couplings, out to 8.5 Å, which take in those of longer bonds. The fit misses the energies by 0.00 meV per spin, where those energies span 3.5 meV per spin.", "All of one atom's couplings add up to: Ni +1.87 meV. In such a sum each counts as positive where it favours this order. In the model, parallel spins lie 3.5 meV per spin above this order, with the structure held.", "In the model this order is stable against every small turn, so no spiral, canting or other order lies lower.", "Couplings that oppose this order cancel 48% of those that favour it. The Monte Carlo's figure is sensitive to errors in that share.", "The remaining notes are on the crystal's structure and ground state.", "In rougher runs, whose k-points may differ, another magnetic order lies only 1.0 meV per Ni above the one that is given, and has a gap in r²SCAN+U that is about 0.3 eV wider."]}, "run_times": {"this_property": ["r²SCAN+U single point, 6 runs (spin-polarised): from 25 s (20 atoms, 36 k-points) to 42 s (40 atoms, 16 k-points) on 4 vCPUs (Intel Xeon), summing to 3.1 min.", "r²SCAN+U single point, 4 runs (40 atoms, 16 k-points, spin-polarised): 14 to 35 s each on 16 vCPUs (Intel Xeon), summing to 78 s.", "UppASD, classical Heisenberg Monte Carlo temperature scan with the model's ground state and spin waves (2 spins and 18 couplings per cell, supercells of some thousands of spins): 22 s on 16 vCPUs (AMD EPYC).", "Together these used 39 vCPU-minutes."]}}